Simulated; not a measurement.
{"formula": "Ba2Ga2Ge2As", "space_group": "C2/m", "property": "relaxed structure and formation energy", "method": {"name": "r²SCAN", "program": "dft", "known_error": "On alloys and other crystals with few anions or none in our tests, it missed measured formation enthalpies by 0.05 eV per atom and volumes by 1.5% on average. Its competing phases and elements may have used any of our builds. Put on one zero, their energies agreed within 0.13 meV per atom in nine of ten, but about one magnetic run in fifty ended in another state."}, "notes": ["The hull is built from a list of measured and predicted phases of these elements, in the same method. Most of those were relaxed by a learned potential and then loosely by DFT, which in a few left the potential's cell as it was.", "The states at the Fermi level are averaged over about 0.1 eV.", "Our list of phases has no other structure of this formula, so none was compared."], "values": {"formation_energy_eV_per_atom": -0.639, "energy_above_hull_meV_per_atom": 109, "cohesive_energy_eV_per_atom": 3.55, "band_gap_eV": 0.0, "states_at_fermi_level_per_eV_per_atom": 0.34, "unenhanced_sommerfeld_coefficient_mJ_per_K2_per_mol_of_atoms": 0.8, "density_g_per_cm3": 5.54, "volume_Å3_per_atom": 27.17, "magnetic_order": "none", "dimensions_of_bonding": 3, "is_polar": false, "nearest_neighbours_Å": {"Ge–Ge": 2.5, "Ga–Ge": 2.56, "Ga–As": 2.7, "Ba–Ga": 3.28}, "neighbours": {"Ba": "4 Ga (1 at 3.28, 2 at 3.42 and 1 at 3.67 Å), 3 As (2 at 3.30 and 1 at 3.84 Å), 5 Ge (2 at 3.64, 2 at 3.65 and 1 at 3.68 Å) and 2 Ba at 4.24 Å", "Ga": "3 Ge (1 at 2.56 and 2 at 2.65 Å), 1 As at 2.70 Å, 4 Ba (1 at 3.28, 2 at 3.42 and 1 at 3.67 Å) and 2 Ga at 3.45 Å", "Ge": "1 Ge at 2.50 Å, 3 Ga (1 at 2.56 and 2 at 2.65 Å) and 5 Ba (2 at 3.64, 2 at 3.65 and 1 at 3.68 Å)", "As": "2 Ga at 2.70 Å (180° apart) and 6 Ba (4 at 3.30 and 2 at 3.84 Å)"}, "lowest_mixture_of_other_formulas": [{"formula": "BaGa2Ge2", "space_group": "Pnma", "share_of_atoms": 0.595, "formation_energy_eV_per_atom": -0.49, "structure_is_by_analogy": true}, {"formula": "Ba3GaAs3", "space_group": "Pnma", "share_of_atoms": 0.333, "formation_energy_eV_per_atom": -1.236, "structure_is_from": "the Materials Project"}, {"formula": "BaGe2", "space_group": "Pnma", "share_of_atoms": 0.071, "formation_energy_eV_per_atom": -0.631, "structure_is_from": "the Materials Project"}], "energy_above_that_mixture_meV_per_atom": 109}, "structure": {"cell": {"a": 10.551, "b": 4.717, "c": 9.331, "beta": 125.01}, "sites": [["Ba", "4i", 0.4353, 0, 0.1988], ["Ga", "4i", 0.2198, 0, 0.3482], ["Ge", "4i", 0.1408, 0, 0.5615], ["As", "2a", 0, 0, 0]], "relaxed_in": "r²SCAN", "before_relaxation": {"source": "a calculated one from the Alexandria database", "space_group": "C2/m", "cell": {"a": 10.808, "b": 4.991, "c": 8.818, "beta": 126.56}, "sites": [["Ba", "4i", 0.4311, 0, 0.1892], ["Ga", "4i", 0.2264, 0, 0.363], ["Ge", "4i", 0.148, 0, 0.5944], ["As", "2a", 0, 0, 0]]}}, "notes_on_the_results": {"notes": ["DFT reaches this structure both by itself and after a learned potential has taken the relaxation's first steps. No distortion of lower symmetry was looked for, except any that an order of spins or orbitals brings, so the crystal may be unstable against one.", "Through its 3 As, Ba shares edges with 3 Ba, and corners with 9 Ba (Ba–As–Ba 91 to 180°). That count leaves out Ga and Ge.", "The formation energy is relative to bcc Ba, α-Ga, diamond Ge and black As (not its usual form).", "No moments survive from a start with parallel spins."]}, "run_times": {"relaxation_and_ground_state": ["The learned potential PET-MAD, first guess at the structure, which DFT may not use (7 atoms): 10 s on 4 vCPUs (AMD EPYC).", "r²SCAN single point, 4 runs (7 atoms): from 15 s (60 k-points, spin-polarised) to 26 s (200 k-points, spin-polarised, light settings) on 4 vCPUs (Intel Xeon), summing to 75 s.", "r²SCAN single point (7 atoms, 576 k-points): 17 s on 16 vCPUs (Intel Xeon).", "r²SCAN relaxation, 3 runs (7 atoms, 240 k-points): from 13 s (8 steps) to 28 s (15 steps) on 16 vCPUs, summing to 57 s.", "r²SCAN relaxation (7 atoms, 72 k-points, 5 steps): 15 s on 4 vCPUs (Intel Xeon).", "r²SCAN single point with band energies (7 atoms, 240 k-points, bands at 339 k-points): 10 s on 16 vCPUs (AMD EPYC).", "Together these used 29 vCPU-minutes."]}}